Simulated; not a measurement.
{"formula": "SrAgBiSe3", "space_group": "P2_1/m", "property": "refractive index and optical absorption", "method": {"name": "r²SCAN+rVV10 by independent particles, moved to HSE06's gap, without excitons, local fields, phonons or spin–orbit coupling", "program": "dft", "known_error": "In our tests on 54 crystals with direct gaps over 1.2 eV, it missed the refractive index measured below the gap by 3% on average, while Abbe numbers were about a quarter too high, and absorption near the edge was often only half the measured."}, "notes": ["If p, d or f levels of Bi form a band edge, spin–orbit coupling mixes them, which can brighten a weak or forbidden transition, though not one that parity forbids, and can shrink the spread between polarisations.", "The onsets share the error of HSE06's gap. In our tests on 56 compounds of Tl, Pb or Bi, HSE06 without spin–orbit coupling missed the measured gap by 0.5 eV on average, and was usually too wide.", "Coordinates of k are in the reciprocal axes of the conventional cell.", "The remaining notes are on the crystal's structure and ground state.", "r²SCAN+rVV10 puts Cu's and Ag's filled d levels too high, so such a compound's gap is typically 0.6 to 1.1 eV too narrow, and can close.", "With spin–orbit coupling a gap in r²SCAN+rVV10 is usually too narrow, so it needn't be nearer the real one than the gap without."], "caution": "Some of these results are doubtful; see the notes after them.", "structure": {"cell": {"a": 8.529, "b": 4.209, "c": 9.273, "beta": 103.56}, "sites": [["Ag", "2e", 0.0853, 0.25, 0.0844], ["Sr", "2e", 0.1922, 0.25, 0.746], ["Bi", "2e", 0.6749, 0.25, 0.6599], ["Se", "2e", 0.0954, 0.25, 0.3795], ["Se", "2e", 0.5682, 0.25, 0.34], ["Se", "2e", 0.7475, 0.25, 0.9915]], "relaxed_in": "r²SCAN+rVV10", "starting_structure": "a calculated one from the Alexandria database"}, "values": {"refractive_index_at_long_wavelengths": 3.02, "electronic_permittivity": 9.11, "refractive_index_at_589_nm": 3.53, "refractive_index_at_589_nm_by_polarisation": {"at 39° from a": 3.42, "at 26° from c": 3.56, "along b": 3.6}, "birefringence_at_long_wavelengths": 0.112, "birefringence_at_589_nm": 0.178, "abbe_number": null, "onset_of_direct_absorption_at_1_per_μm_eV": 2.1, "onset_above_band_gap_eV": 0.51, "onset_of_direct_absorption_at_10_per_μm_eV": 2.7, "direct_absorption_at_589_nm_per_μm": 1.0, "efficiency_of_an_ideal_solar_cell_0.5_μm_thick_by_direct_absorption_percent": 16.9}, "ground_state": {"method": "r²SCAN+rVV10", "program": "dft", "energy_above_hull_meV_per_atom": 31, "magnetic_order": "none"}, "notes_on_the_results": {"notes": ["Every transition is moved up by 0.40 eV, which makes the least direct gap 1.66 eV, as in HSE06. The band gap in HSE06 is 1.59 eV, and without phonons nothing is absorbed between the two.", "The transition across r²SCAN+rVV10's least direct gap, at the zone-boundary point k = (0.5, 0, −0.5), is forbidden or nearly so: its Kane energy 2|p|²/m is under 0.01 eV. The first transition at that point whose mean Kane energy is 1 eV or more lies 0.43 eV higher.", "Direct absorption that is under 1 per μm, but can still matter in a thick piece, begins at the least direct gap of 1.66 eV.", "Some polarisation reaches 1 per μm at 2.01 eV, and at 2.38 eV all of them do, a spread of 0.37 eV. The first polarisation lies at 32° from a and the last nearly perpendicular to the ab plane, 67° apart.", "Up to 9 eV, the mean ε₂, smoothed by 0.1 eV, has a peak of 16 at 3.8 eV.", "Light of 589 nm lies above the direct gap, so the index there is the real part of a complex one, which we haven't tested and which can change fast with the wavelength. The mean index rises by 0.4926 from 656 to 486 nm, for an Abbe number of 5.1, which doesn't count, since the crystal absorbs at or near those wavelengths.", "Sunlight (AM1.5G) offers 25.8 mA/cm² above the band gap of 1.59 eV, of which a film 500 nm thick on a mirror, with no reflection at its front, absorbs 14.4 by direct transitions. With only the radiative loss of a perfect absorber with that gap, a film's efficiency would be 16.9%.", "Spin–orbit coupling, which is left out, narrows the least direct gap by 0.63 eV, and may move the onsets by as much. The absorption at 589 nm could then be much stronger. A solar cell's efficiency could be far from this one."]}, "run_times": {"this_property": ["HSE06 single point with band energies (12 atoms, 48 k-points, bands at 2 k-points): 33 s on 16 vCPUs (AMD EPYC).", "r²SCAN+rVV10 single point with independent-particle optics (12 atoms, 48 k-points, 161 bands, k·p interpolation between the k-points): 2.0 min on 4 vCPUs (AMD EPYC).", "r²SCAN+rVV10 single point with independent-particle optics (12 atoms, 48 k-points, 1 k-point for the optics, 29 empty bands): 44 s on 4 vCPUs (AMD EPYC).", "Together these used 20 vCPU-minutes."]}}